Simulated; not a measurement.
{"formula": "EuSn3", "space_group": "Pm-3m", "property": "surface energy and work function", "of": {"face": "(1 0 0)", "terminations": ["EuSn, with 2 Sn at 2.38 Å beneath it as cut", "2 Sn, with EuSn at 2.38 Å beneath it as cut"]}, "method": {"name": "r²SCAN on a slab", "program": "dft", "known_error": "In our r²SCAN tests on four faces of Fe and Ni, work functions were 0.25 to 1.0 eV too low, and Fe's mean surface energy matched measurement; other magnets' are untested."}, "notes": ["The slab was started in the crystal's magnetic order, and no other was tried at the face.", "The surface stress is rough: in our test on one face of a metal, it went from 0.8 to 1.9 N/m with the mesh and the thickness.", "The moments are sizes, for each element's outermost atoms, however deep those lie. Each is within a sphere whose radius is about 0.4 of its atom's shortest bond, so a change in that bond at the face changes the value by that alone.", "The cut breaks 17.7 Eu–Sn (3.36 Å) and 17.7 Sn–Sn (3.36 Å) bonds per nm², for the two new faces together.", "The slab's two sides differ, so its energy and stress are their means, and any pair of numbers is in the order of the terminations.", "The slab is bare and stoichiometric. A learned potential (PET-OMat) chose its cut and starting positions, from which r²SCAN relaxed it, with its middle held. A reconstruction may have been missed, and no other thickness was tried.", "The values leave out spin–orbit coupling.", "The remaining notes are on the crystal's structure and ground state.", "r²SCAN puts Eu's filled 4f levels too high, which narrows the gap of a compound of divalent Eu or closes it, and its volume can be 5% too small.", "r²SCAN can choose the wrong magnetic order in a metal."], "caution": "The crystal's structure or ground state is in some doubt; see the notes after the results.", "values": {"mean_surface_energy_J_per_m2": 0.66, "work_function_eV": [2.77, 4.47], "mean_tensile_surface_stress_averaged_over_directions_N_per_m": 0.8, "outer_atoms_move_out_from_slab_middle_A": [{"Eu": -0.05, "Sn": -0.25}, {"Sn": 0.17}], "moment_within_spheres_of_topmost_atoms_μB": [{"Eu": 6.92}, {"Eu": 6.82}], "their_moment_within_spheres_in_the_crystal_μB": [{"Eu": 6.83}, {"Eu": 6.83}]}, "structure": {"cell": {"a": 4.756}, "sites": [["Eu", "1a", 0, 0, 0], ["Sn", "3c", 0, 0.5, 0.5]], "relaxed_in": "r²SCAN", "starting_structure": "a calculated one from the Materials Project", "slab": {"atoms": 16, "thickness_A": 19.0, "surface_cell": {"a": 4.76, "b": 4.76, "gamma": 90.0}}}, "ground_state": {"method": "r²SCAN", "program": "dft", "energy_above_hull_meV_per_atom": 0, "magnetic_order": "antiferromagnetic"}, "notes_on_the_results": {"notes": ["Another cut of this face gives 0.79 J/m².", "The remaining notes are on the crystal's structure and ground state.", "Learned potentials relaxed some other structures of this formula and put them higher, and DFT didn't calculate them, so one may still be lower."]}, "run_times": {"this_property": ["The learned potential PET-OMat, first guess at the structure, which DFT may not use (8 atoms): 9 s on 4 vCPUs (Intel Xeon).", "The learned potential PET-OMat, screening and relaxations of candidate slabs, 3 runs (at most 96 atoms): from 29 s (1 face) to 73 s (9 faces) on 16 vCPUs (AMD EPYC), summing to 2.2 min.", "r²SCAN relaxation in a fixed cell, 5 runs (spin-polarised, cell with vacuum): from 55 s (32 atoms, 24 k-points, 5 steps) to 3.1 min (32 atoms, 36 k-points, 6 steps) on 16 vCPUs, summing to 8.8 min.", "r²SCAN single point, 9 runs (spin-polarised): from 28 s (8 atoms, 1,008 k-points) to 2.9 min (32 atoms, 54 k-points, cell with vacuum) on 16 vCPUs, summing to 11 min.", "Together these used 5.8 vCPU-hours.", "These runs were for 5 cuts of its faces together."]}}